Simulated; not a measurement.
{"formula": "KMgBi", "space_group": "P4/nmm", "property": "Seebeck coefficient against doping and temperature", "of": {"carriers": "electrons"}, "method": {"name": "Boltzmann equation at a constant relaxation time, on HSE06's bands with spin–orbit coupling, as our own script fitted them to its levels and r²SCAN's", "program": "The DFT code and BoltzTraP2 26.3.1", "known_error": "In our tests on 16 doped crystals with gaps under 1 eV in r²SCAN, it missed 66 measured coefficients by 20 μV/K in the median, and nine in ten by under 70. Our checks add no k-points between the lines that a note describes, so a value can occasionally be off by several times what they show, above all where many bands cross near an edge, as in a supercell."}, "notes": ["The undoped values hang on the gap, and the coefficient above all on the assumption that electrons and holes have the same relaxation time. At 300 K they hold only for a perfect crystal, since a real one's defects can outnumber so few carriers.", "Each mass is that of one parabolic band with as many electrons and the same conductivity or Seebeck coefficient. Those are of the electrons alone, and count the undoped crystal's own among them.", "The values without an axis are for grains of all orientations side by side.", "While one sign of carrier conducts, the coefficient depends on how the relaxation time changes with energy, and not on its length. The second set of values has scattering in proportion to the density of states, which in doped crystals missed measurements by more, nearly always falling short, and sometimes had the wrong sign.", "Doping only moves the Fermi level in the static crystal's bands, which is crude at 10²¹ per cm³. Phonon drag and polarons are left out, and whether the crystal can be so doped or so heated isn't calculated.", "The remaining notes are on the crystal's structure and ground state.", "The ground state's two gaps alone don't show whether spin–orbit coupling has inverted the bands.", "Without spin–orbit coupling, the gap in r²SCAN+rVV10 of a compound of Pb, Bi or Po can be far wider than the real one, as it is in PbTe and Bi₂Te₃.", "With spin–orbit coupling a gap in r²SCAN+rVV10 is usually too narrow, unless the bands are inverted, so it needn't be nearer the real one than the gap without."], "caution": "Some of these results are doubtful; see the notes after them.", "values": {"net_doping_per_cm3": [1e+18, 1e+19, 1e+20, 1e+21], "seebeck_coefficient_microvolt_per_K": {"300 K": [-166, -53, null, null], "600 K": [-252, -103, null, null], "900 K": [-221, -148, null, null]}, "seebeck_coefficient_with_scattering_by_density_of_states_microvolt_per_K": {"300 K": [null, -19, null, null], "600 K": [-191, -47, null, null], "900 K": [-208, -77, null, null]}, "seebeck_coefficient_by_axis_microvolt_per_K": {"a": {"300 K": [-164, -52, null, null], "600 K": [-248, -100, null, null], "900 K": [-197, -144, null, null]}, "c": {"300 K": [null, -57, null, null], "600 K": [null, null, null, null], "900 K": [-288, -156, null, null]}}, "conductivity_over_relaxation_time_1e18_per_ohm_m_s": {"300 K": [0.35, 2.7, null, null], "600 K": [0.31, 2.5, null, null], "900 K": [0.44, 2.3, null, null]}, "conductivity_over_relaxation_time_by_axis_1e18_per_ohm_m_s": {"a": {"300 K": [0.39, 2.9, null, null], "600 K": [0.34, 2.7, null, null], "900 K": [0.48, 2.5, null, null]}, "c": {"300 K": [null, 2.3, null, null], "600 K": [null, 2.2, null, null], "900 K": [0.35, 2.1, null, null]}}, "undoped_seebeck_coefficient_microvolt_per_K": {"300 K": -432, "600 K": -227, "900 K": -168}, "undoped_seebeck_coefficient_with_scattering_by_density_of_states_microvolt_per_K": {"300 K": -735, "600 K": -365, "900 K": -244}, "undoped_seebeck_coefficient_by_axis_microvolt_per_K": {"a": {"300 K": null, "600 K": -167, "900 K": -120}, "c": {"300 K": null, "600 K": null, "900 K": -324}}, "undoped_conductivity_over_relaxation_time_1e18_per_ohm_m_s": {"300 K": null, "600 K": 0.043, "900 K": 0.3}, "undoped_conductivity_over_relaxation_time_by_axis_1e18_per_ohm_m_s": {"a": {"300 K": null, "600 K": 0.051, "900 K": 0.34}, "c": {"300 K": null, "600 K": null, "900 K": 0.21}}, "undoped_carriers_of_each_sign_per_cm3": {"300 K": 500000000000000.0, "600 K": 1.1e+17, "900 K": 9.2e+17}, "fermi_level_above_the_conduction_band_bottom_eV": {"300 K": [0.04, 0.2, null, null], "600 K": [-0.01, 0.18, null, null], "900 K": [-0.05, 0.15, null, null]}, "conductivity_mass_in_electron_masses": {"300 K": [0.08, 0.11, null, null], "600 K": [0.091, 0.11, null, null], "900 K": [0.11, 0.12, null, null]}, "seebeck_mass_in_electron_masses": {"300 K": [0.071, 0.084, null, null], "600 K": [0.077, 0.087, null, null], "900 K": [0.085, 0.093, null, null]}, "highest_power_factor_over_relaxation_time_1e10_W_per_m_K2_s": {"300 K": 1.0, "600 K": 2.8, "900 K": 7.2}, "doping_at_that_power_factor_per_cm3": {"300 K": 2e+18, "600 K": 6e+18, "900 K": 8e+19}, "seebeck_coefficient_at_that_power_factor_microvolt_per_K": {"300 K": -133, "600 K": -132, "900 K": -79}, "with_a_coefficient_of_at_least_100_microvolt_per_K": {"highest_power_factor_over_relaxation_time_1e10_W_per_m_K2_s": {"900 K": 5.4}, "doping_at_that_power_factor_per_cm3": {"900 K": 3e+19}, "seebeck_coefficient_at_that_power_factor_microvolt_per_K": {"900 K": -101}}, "gap_of_these_bands_eV": 0.46}, "structure": {"origin_choice": 2, "cell": {"a": 4.871, "c": 8.343}, "sites": [["K", "2c", 0.25, 0.25, 0.3505], ["Mg", "2a", 0.75, 0.25, 0], ["Bi", "2c", 0.25, 0.25, 0.7933]], "relaxed_in": "r²SCAN+rVV10", "starting_structure": "a calculated one from the Materials Project"}, "ground_state": {"method": "r²SCAN+rVV10", "program": "dft", "energy_above_hull_meV_per_atom": 0, "magnetic_order": "none"}, "notes_on_the_results": {"notes": ["The bands are r²SCAN's, corrected by a fit to HSE06's own levels at 51 k-points. Near the edges the fit misses a point that is left out of it by about 1 meV, on average.", "The bands have a gap of 0.46 eV, against a gap of 0.49 eV in r²SCAN with spin–orbit coupling.", "Within 0.3 eV of their bottom, the conduction bands have minima at Γ (one valley).", "The sums count the calculated bands' states within 1.2 eV of the band edges, with BoltzTraP2's limit on the Fermi function's argument (fd._FD_XMAX) set to 60. For the second set, our script finds the mean squared velocity at each energy in bins of 0.005 meV, on up to eight randomly shifted k-meshes.", "BoltzTraP2 interpolated the bands from 216 k-points that symmetry leaves distinct, and misses further points near the edges by about 1 meV. The crystal's lattice planes lie up to 8.3 Å apart, so each k-point near a band edge was put on a line of 12 across the zone, at right angles to those planes. As a check, the sums were repeated with lines of half as many, and with a Fourier series that is smoother from one line to the next, each time with other random shifts. That changes the given tables of Seebeck coefficients and conductivities by 5% or less, with a coefficient's size taken as at least 86 μV/K and at most 500. Any that it changes by over 5%, or doesn't give, is null, as is an axis's coefficient wherever its conductivity is. So is any mass or power factor that rests on one, or itself changes by over 10%, or whose best doping isn't settled.", "The undoped crystal's own electrons and holes change the coefficient by 10 μV/K or more up to 10¹⁸ per cm³ at 900 K, and the second set's often at heavier doping and lower temperature too. Those values hang on the gap, and on giving electrons and holes the same relaxation time.", "A Seebeck coefficient is also null where the Fermi level would lie over 0.5 eV beyond the gap, which wasn't calculated.", "The highest power factor is sought among the dopings of 10¹⁷ to 10²¹ per cm³ that give the coefficient the carriers' own sign, and leave the Fermi level within 0.5 eV of the gap. At 900 K it is still rising at one of those limits. At 900 K its coefficient is under 100 μV/K in size, so the carriers' own conduction of heat would leave a poor thermoelectric."]}, "run_times": {"this_property": ["r²SCAN single point, 2 runs (6 atoms): 6 s (75 k-points) and 6 s (192 k-points) on 4 vCPUs (AMD EPYC).", "r²SCAN single point with band energies, 3 runs (6 atoms, 75 k-points): from 5 s (bands at 12 k-points) to 10 s (bands at 59 k-points) on 4 vCPUs (AMD EPYC), summing to 21 s.", "r²SCAN+SOC single point with band energies, 3 runs (6 atoms, 75 k-points): from 8 s (bands at 30 k-points) to 10 s (bands at 59 k-points) on 16 vCPUs (AMD EPYC), summing to 27 s.", "r²SCAN+SOC single point with band energies, 2 runs (6 atoms, 75 k-points): 14 s (bands at 10 k-points) and 18 s (bands at 19 k-points) on 4 vCPUs (AMD EPYC).", "Gaussian-process model of a hybrid's correction to the bands, 3 runs: 1 s each on 4 vCPUs (Intel Xeon), summing to 3 s.", "HSE06+SOC single point with band energies, 2 runs (6 atoms, 32 k-points, light settings): 47 s (bands at 18 k-points) and 53 s (bands at 23 k-points) on 16 vCPUs (AMD EPYC).", "r²SCAN+SOC single point with band energies (6 atoms, 75 k-points, bands at 107 k-points): 26 s on 16 vCPUs (Intel Xeon).", "BoltzTraP2, band interpolation and Boltzmann transport, 3 runs (6 atoms, 5 bands): from 7 s (216 irreducible k-points) to 15 s (172 irreducible k-points) on 4 vCPUs (AMD EPYC), summing to 33 s.", "BoltzTraP2, band interpolation and search for valleys (6 atoms, 5 bands, 115 irreducible k-points): 5 s on 4 vCPUs (AMD EPYC).", "Together these used 48 vCPU-minutes."]}}